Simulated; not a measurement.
{"formula": "C7H11MnN2O4P", "space_group": "P2_1", "property": "electric field gradients and quadrupole couplings", "method": {"name": "r²SCAN+rVV10", "program": "dft", "known_error": "In our tests on 74 crystals, none a known magnet or with a U, 83 quadrupole couplings lay typically 10% from the measured ones, but small ones can be far off, and in four salts with nearly degenerate d orbitals Fe's Mössbauer splittings were mostly 1.6 to 3 times too large."}, "notes": ["The gradients are for atoms at rest. Vzz is the tensor's principal value of largest size. A coupling is the size of eQVzz/h, for the isotope's tabulated quadrupole moment Q (Stone, IAEA, INDC(NDS)-0833, 2021). A site's number counts its element's sites in the structure's order.", "The gradients are those of the magnetic state, whose order, uneven filling of the orbitals or slight distortion can give a site a gradient or an asymmetry that the structure's symmetry forbids. Where it makes a site's atoms differ, the largest is given. An NQR line leaves out the hyperfine field of that order, which would split it.", "Our tests had no ²H, and no ¹⁴N in a molecule. Where water or a CH₃, NH₃ or NH₄ group turns, a measured coupling is an average, and can be far smaller.", "The remaining notes are on the crystal's structure and ground state.", "Without a U, the gap in r²SCAN+rVV10 of a compound with moments on an open d shell can be several times too narrow.", "r²SCAN+rVV10 can choose the wrong magnetic order, or give one to a crystal that really has none."], "caution": "Some of these results are doubtful; see the notes after them.", "values": {"sites": {"N1": {"Vzz_1e21_V_per_m2": -9.03, "asymmetry": 0.39, "isotope": "14N", "quadrupole_coupling_size_MHz": 4.47, "highest_NQR_line_MHz": 3.79}, "N2": {"Vzz_1e21_V_per_m2": -8.09, "asymmetry": 0.21, "isotope": "14N", "quadrupole_coupling_size_MHz": 4.0, "highest_NQR_line_MHz": 3.2}, "H1": {"Vzz_1e21_V_per_m2": 2.76, "asymmetry": 0.06, "isotope": "2H", "quadrupole_coupling_size_MHz": 0.191, "highest_NQR_line_MHz": 0.146}, "H2": {"Vzz_1e21_V_per_m2": 3.69, "asymmetry": 0.09, "isotope": "2H", "quadrupole_coupling_size_MHz": 0.255, "highest_NQR_line_MHz": 0.197}, "H3": {"Vzz_1e21_V_per_m2": 2.66, "asymmetry": 0.07, "isotope": "2H", "quadrupole_coupling_size_MHz": 0.184, "highest_NQR_line_MHz": 0.141}, "H4": {"Vzz_1e21_V_per_m2": 2.62, "asymmetry": 0.05, "isotope": "2H", "quadrupole_coupling_size_MHz": 0.181, "highest_NQR_line_MHz": 0.138}, "H5": {"Vzz_1e21_V_per_m2": 3.15, "asymmetry": 0.15, "isotope": "2H", "quadrupole_coupling_size_MHz": 0.218, "highest_NQR_line_MHz": 0.172}, "H6": {"Vzz_1e21_V_per_m2": 2.97, "asymmetry": 0.13, "isotope": "2H", "quadrupole_coupling_size_MHz": 0.205, "highest_NQR_line_MHz": 0.161}, "H7": {"Vzz_1e21_V_per_m2": 2.68, "asymmetry": 0.04, "isotope": "2H", "quadrupole_coupling_size_MHz": 0.186, "highest_NQR_line_MHz": 0.141}, "H8": {"Vzz_1e21_V_per_m2": 2.74, "asymmetry": 0.07, "isotope": "2H", "quadrupole_coupling_size_MHz": 0.189, "highest_NQR_line_MHz": 0.145}, "H9": {"Vzz_1e21_V_per_m2": 2.9, "asymmetry": 0.06, "isotope": "2H", "quadrupole_coupling_size_MHz": 0.2, "highest_NQR_line_MHz": 0.153}, "H10": {"Vzz_1e21_V_per_m2": 2.67, "asymmetry": 0.05, "isotope": "2H", "quadrupole_coupling_size_MHz": 0.185, "highest_NQR_line_MHz": 0.141}, "H11": {"Vzz_1e21_V_per_m2": 2.75, "asymmetry": 0.1, "isotope": "2H", "quadrupole_coupling_size_MHz": 0.19, "highest_NQR_line_MHz": 0.147}, "Mn": {"Vzz_1e21_V_per_m2": 4.29, "asymmetry": 0.25, "Vzz_axis": "at 89° to its shortest bond (to O)", "isotope": "55Mn", "quadrupole_coupling_size_MHz": 34.2, "highest_NQR_line_MHz": 10.2}, "C1": {"Vzz_1e21_V_per_m2": 3.0, "asymmetry": 0.65}, "C2": {"Vzz_1e21_V_per_m2": 2.11, "asymmetry": 0.53}, "C3": {"Vzz_1e21_V_per_m2": 2.91, "asymmetry": 0.09}, "C4": {"Vzz_1e21_V_per_m2": 2.54, "asymmetry": 0.33}, "C5": {"Vzz_1e21_V_per_m2": 4.12, "asymmetry": 0.05}, "C6": {"Vzz_1e21_V_per_m2": 3.37, "asymmetry": 0.73}, "C7": {"Vzz_1e21_V_per_m2": 2.8, "asymmetry": 0.14}, "P": {"Vzz_1e21_V_per_m2": 0.48, "asymmetry": 0.46}, "O1": {"Vzz_1e21_V_per_m2": -12.3, "asymmetry": 0.88, "isotope": "17O", "quadrupole_coupling_size_MHz": 7.63, "highest_NQR_line_MHz": 2.06}, "O2": {"Vzz_1e21_V_per_m2": 7.96, "asymmetry": 0.08, "isotope": "17O", "quadrupole_coupling_size_MHz": 4.93, "highest_NQR_line_MHz": 1.48}, "O3": {"Vzz_1e21_V_per_m2": 8.05, "asymmetry": 0.34, "isotope": "17O", "quadrupole_coupling_size_MHz": 4.98, "highest_NQR_line_MHz": 1.46}, "O4": {"Vzz_1e21_V_per_m2": 7.29, "asymmetry": 0.52, "isotope": "17O", "quadrupole_coupling_size_MHz": 4.51, "highest_NQR_line_MHz": 1.29}}}, "structure": {"cell": {"a": 5.071, "b": 10.105, "c": 9.32, "beta": 90.96}, "sites": [["N", "2a", 0.0185, 0, 0.1892], ["N", "2a", 0.2252, 0.7262, 0.7182], ["H", "2a", 0.0498, 0.5936, 0.3987], ["H", "2a", 0.0177, 0.9752, 0.8705], ["H", "2a", 0.1228, 0.3099, 0.7424], ["H", "2a", 0.1616, 0.9868, 0.4063], ["H", "2a", 0.1709, 0.9521, 0.1411], ["H", "2a", 0.2775, 0.0517, 0.9056], ["H", "2a", 0.2872, 0.1173, 0.3001], ["H", "2a", 0.3385, 0.4464, 0.7179], ["H", "2a", 0.3576, 0.3846, 0.4984], ["H", "2a", 0.4087, 0.7408, 0.3165], ["H", "2a", 0.4914, 0.3696, 0.2458], ["Mn", "2a", 0.1377, 0.6698, 0.959], ["C", "2a", 0.0981, 0.6512, 0.6201], ["C", "2a", 0.1102, 0.0599, 0.3235], ["C", "2a", 0.1578, 0.6551, 0.475], ["C", "2a", 0.1936, 0.4031, 0.7897], ["C", "2a", 0.3579, 0.7381, 0.4293], ["C", "2a", 0.4109, 0.8097, 0.6728], ["C", "2a", 0.4854, 0.8175, 0.5305], ["P", "2a", 0.3621, 0.3774, 0.9609], ["O", "2a", 0.0948, 0.0637, 0.868], ["O", "2a", 0.1683, 0.3106, 0.0616], ["O", "2a", 0.3885, 0.7988, 0.0687], ["O", "2a", 0.4275, 0.5186, 0.0111]], "relaxed_in": "r²SCAN+rVV10", "starting_structure": "a measured one from the Crystallography Open Database"}, "ground_state": {"method": "r²SCAN+rVV10", "program": "dft", "energy_above_hull_meV_per_atom": 150, "magnetic_order": "antiferromagnetic"}, "notes_on_the_results": {"notes": ["By Löwdin's projections, Mn's d orbitals hold 5.23 electrons, and dxy + dx²−y² − (dxz + dyz)/2 − dz² is +0.03, with z along the axis of Vzz. These counts move charge from anions to cations, so they compare only between sites with like neighbours, and to about 0.03 electron. A positive imbalance makes Vzz more positive, but uneven p orbitals, which aren't counted, often outweigh it.", "Where the asymmetry is near 1, Vzz's sign and axis say little.", "The remaining notes are on the crystal's structure and ground state.", "Its volume ends 5% smaller than in the measured structure from which it began. The calculation leaves out thermal and zero-point expansion."]}, "run_times": {"this_property": ["r²SCAN+rVV10 single point with electric field gradients (52 atoms, 90 k-points, spin-polarised): 2.3 min on 16 vCPUs (AMD EPYC).", "r²SCAN+rVV10 single point (52 atoms, 90 k-points, spin-polarised): 2.2 min on 16 vCPUs (AMD EPYC).", "Together these used 73 vCPU-minutes."]}}